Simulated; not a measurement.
{"formula": "Pd2PtCu2Au2", "space_group": "C2/m", "property": "orbital make-up of the electronic states", "method": {"name": "r²SCAN, with Löwdin's projections of the states", "program": "our DFT code", "known_error": "In our tests on 61 crystals, our DFT code and VASP agreed within 0.05 eV on a centre and 1 point on a share nine times in ten, but another choice of orbitals often changes a share by 10 to 60% of itself, and typically moves a centre by 0.1 eV, or by 0.3 for an early metal's d and 0.7 for a metal's p."}, "notes": ["Our DFT code projects the states on free atoms' orbitals, made orthogonal by Löwdin's method, and our own script averages over energy, so counts and shares are approximate.", "A shell's centre is the mean energy of the middle 80% of its filled states, over all its element's atoms, and its marks are the means around their 10% and 90% points. Its count includes its share of the bonds, so a formally empty shell has one too.", "Energies are from the Fermi level, and states are counted down to −12 eV. A shell may have gaps between its marks, so its centre is a mean and needn't be a level. Weight in a distant band can pull a mark far out, and the centre too.", "Densities of states are of both spins, and are converged to about 5%, except beside narrow peaks and in dips. Those at the Fermi level are averaged over about 0.1 eV, so beside a steep edge they take in its tail.", "The rest of the states lies in shells that aren't named, such as most elements' outer s, or in no orbital, as between the atoms. Most metals' empty p shells aren't projected on, so their neighbours' counts and shares take in part of that weight.", "These states are calculated without spin–orbit coupling, which would split Au 5d and Pt 5d."], "values": {"filled_shells": {"Pd 4d": {"electrons_per_atom": 9.4, "centre_eV": -2.59, "lower_mark_eV": -5.1, "upper_mark_eV": -0.6}, "Pt 5d": {"electrons_per_atom": 9.1, "centre_eV": -2.78, "lower_mark_eV": -5.1, "upper_mark_eV": -0.5}, "Cu 3d": {"electrons_per_atom": 9.8, "centre_eV": -2.19, "lower_mark_eV": -3.8, "upper_mark_eV": -1.1}, "Au 5d": {"electrons_per_atom": 9.7, "centre_eV": -4.43, "lower_mark_eV": -6.1, "upper_mark_eV": -1.8}}, "states_at_the_fermi_level_per_eV_per_atom": 0.48, "mean_states_per_eV_per_atom_in_ranges_from_the_fermi_level": {"−1.5 to 0 eV": 1.4, "−0.3 to 0 eV": 0.66, "0 to 0.3 eV": 0.36, "0 to 1.5 eV": 0.31}, "shares_at_the_fermi_level_percent": {"Pd 4d": 40, "Pt 5d": 30, "Cu 3d": 7, "Au 5d": 5, "the rest": 19}, "states_at_the_fermi_level_per_eV_per_atom_of_its_element": {"Pd 4d": 0.67, "Pt 5d": 1.0, "Cu 3d": 0.12, "Au 5d": 0.079}}, "structure": {"cell": {"a": 8.769, "b": 3.84, "c": 6.234, "beta": 98.17}, "sites": [["Pd", "4i", 0.2825, 0, 0.8594], ["Pt", "2a", 0, 0, 0], ["Cu", "4i", 0.4303, 0, 0.2753], ["Au", "4i", 0.139, 0, 0.4275]], "relaxed_in": "r²SCAN", "starting_structure": "a calculated one from the Alexandria database"}, "ground_state": {"method": "r²SCAN", "program": "our DFT code", "energy_above_hull_meV_per_atom": 63, "magnetic_order": "none"}, "notes_on_the_results": {"notes": ["Within 1.5 eV of the Fermi level the density of states, per eV and atom and averaged over about 0.1 eV, is highest (1.91) at −1.25 eV. Within 1.5 eV of the Fermi level it is lowest (0.27) at the upper end of that range."]}, "run_times": {"this_property": ["Our DFT code, r²SCAN single point with density of states (7 atoms, 600 k-points, 3,971-point k-mesh for the density of states): 35 s on 16 vCPUs (AMD EPYC)."]}}